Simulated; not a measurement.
{"formula": "CoNi5", "space_group": "C2/m", "property": "surface energy and work function", "of": {"face": "(1 0 0)", "termination": "2 Ni, with CoNi at 1.75 Å beneath it as cut"}, "method": {"name": "r²SCAN on a slab", "program": "dft", "known_error": "In our r²SCAN tests on four faces of Fe and Ni, work functions were 0.25 to 1.0 eV too low, and Fe's mean surface energy matched measurement; other magnets' are untested."}, "notes": ["The slab was started in the crystal's magnetic order, and no other was tried at the face.", "The surface stress is rough: in our test on one face of a metal, it went from 0.8 to 1.9 N/m with the mesh and the thickness.", "The moments are sizes, for each element's outermost atoms, however deep those lie. Each is within a sphere whose radius is about 0.4 of its atom's shortest bond, so a change in that bond at the face changes the value by that alone.", "The cut breaks 66.4 Ni–Ni (2.46 to 2.48 Å) bonds per nm², for the two new faces together.", "The slab is bare and stoichiometric. A learned potential (PET-OMat) chose its cut and starting positions, from which r²SCAN relaxed it. A reconstruction may have been missed, and no other thickness was tried.", "The remaining notes are on the crystal's structure and ground state.", "r²SCAN puts the magnetic metals Cr, Fe and Co too low in energy beside many of their compounds, so one that has been made can seem unstable, most of all where that element is among its competing phases.", "r²SCAN can give a metal moments that are too large, or that the real one lacks, and can choose the wrong order."], "structure": {"cell": {"a": 10.784, "b": 2.454, "c": 4.908, "beta": 103.1}, "sites": [["Co", "2a", 0, 0, 0], ["Ni", "2c", 0, 0, 0.5], ["Ni", "4i", 0.3332, 0, 0.1663], ["Ni", "4i", 0.3346, 0, 0.6666]], "relaxed_in": "r²SCAN", "starting_structure": "a calculated one from the Alexandria database", "slab": {"atoms": 12, "thickness_A": 10.5, "surface_cell": {"a": 2.45, "b": 4.91, "gamma": 90.0}}}, "values": {"surface_energy_J_per_m2": 2.53, "work_function_eV": 4.75, "tensile_surface_stress_averaged_over_directions_N_per_m": 1.6, "outer_atoms_move_out_from_slab_middle_A": {"Ni": -0.06}, "moment_within_spheres_of_topmost_atoms_μB": {"Ni": 0.85, "Co": 2.03}, "their_moment_within_spheres_in_the_crystal_μB": {"Ni": 0.78, "Co": 1.99}}, "ground_state": {"method": "r²SCAN", "program": "dft", "energy_above_hull_meV_per_atom": 9, "magnetic_order": "ferromagnetic"}, "run_times": {"this_property": ["The learned potential PET-OMat, first guess at the structure, which DFT may not use (6 atoms): 6 s on 4 vCPUs (Intel Xeon).", "The learned potential PET-OMat, screening and relaxations of candidate slabs, 4 runs (at most 96 atoms): from 20 s (1 face) to 2.0 min (14 faces) on 16 vCPUs (AMD EPYC), summing to 3.8 min.", "r²SCAN relaxation in a fixed cell, 4 runs (spin-polarised, cell with vacuum, 4 steps): from 26 s (12 atoms, 120 k-points) to 2.9 min (18 atoms, 105 k-points) on 16 vCPUs (AMD EPYC), summing to 7.0 min.", "r²SCAN single point, 8 runs (spin-polarised): from 44 s (12 atoms, 276 k-points, cell with vacuum) to 3.3 min (36 atoms, 138 k-points, cell with vacuum) on 16 vCPUs (AMD EPYC), summing to 14 min.", "Together these used 6.5 vCPU-hours.", "These runs were for 4 cuts of its faces together."]}}